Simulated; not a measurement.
{"formula": "CsKZrCl6", "space_group": "P-31c", "property": "electric field gradients and quadrupole couplings", "method": {"name": "r²SCAN+rVV10", "program": "dft", "known_error": "In our tests on 74 crystals, 83 quadrupole couplings of various elements lay typically 10% from the measured ones, and within 25% four times in five, though small ones can be far off."}, "notes": ["The gradients are for atoms at rest. Vzz is the tensor's principal value of largest size. A coupling is the size of eQVzz/h, for the isotope's tabulated quadrupole moment Q (Stone, IAEA, INDC(NDS)-0833, 2021).", "The remaining notes are on the crystal's structure and ground state.", "The gap of a halide in r²SCAN+rVV10 is typically 25 to 35% too narrow, by our tests."], "structure": {"cell": {"a": 7.636, "c": 12.665}, "sites": [["Cs", "2b", 0, 0, 0], ["K", "2c", "1/3", "2/3", 0.25], ["Zr", "2d", "2/3", "1/3", 0.25], ["Cl", "12i", 0.061, 0.411, 0.6366]], "relaxed_in": "r²SCAN+rVV10", "starting_structure": "a calculated one from the Alexandria database"}, "values": {"sites": {"Cs": {"Vzz_1e21_V_per_m2": 2.97, "asymmetry": 0.0, "isotope": "133Cs", "quadrupole_coupling_size_MHz": 0.246, "highest_NQR_line_MHz": 0.053}, "K": {"Vzz_1e21_V_per_m2": 1.04, "asymmetry": 0.0, "isotope": "39K", "quadrupole_coupling_size_MHz": 1.52, "highest_NQR_line_MHz": 0.759}, "Zr": {"Vzz_1e21_V_per_m2": -0.2, "asymmetry": 0.0, "isotope": "91Zr", "quadrupole_coupling_size_MHz": 0.855, "highest_NQR_line_MHz": 0.257}, "Cl": {"Vzz_1e21_V_per_m2": 5.98, "asymmetry": 0.1, "Vzz_axis": "towards a neighbouring Zr", "isotope": "35Cl", "quadrupole_coupling_size_MHz": 11.8, "highest_NQR_line_MHz": 5.92}}}, "ground_state": {"method": "r²SCAN+rVV10", "program": "dft", "energy_above_hull_meV_per_atom": 77, "magnetic_order": "none"}, "notes_on_the_results": {"notes": ["Among the atoms of Cl, Vzz lies along 6 different directions.", "By Löwdin's projections, Cl's p orbital along the axis of Vzz holds 1.75 electrons, and the two across it 1.87 each on average. These counts move charge from anions to cations, so they compare only between sites with like neighbours, and to about 0.03 electron. In our tests an imbalance of under 0.2 electron followed the gradient poorly."]}, "run_times": {"this_property": ["r²SCAN+rVV10 single point with electric field gradients (18 atoms, 75 k-points): 13 s on 16 vCPUs (Intel Xeon).", "r²SCAN+rVV10 single point (18 atoms, 75 k-points): 6 s on 16 vCPUs (AMD EPYC).", "Together these used 5.1 vCPU-minutes."]}}